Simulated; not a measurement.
{"formula": "Ag2ZnAl3", "space_group": "P6_3/mmc", "property": "plasma frequency and Fermi velocity", "method": {"name": "r²SCAN", "program": "The DFT code and BoltzTraP2 26.3.1", "known_error": "In our tests on 28 metals, its plasma frequencies missed the measured ones by 13% in the median and were mostly too high, most of all in the magnets Fe and FeSn, at 1.7 and 2.6 times the measured."}, "notes": ["BoltzTraP2 interpolated the bands from 10920 irreducible k-points. The sums over the Fermi surface are at 300 K, without spin–orbit coupling. The plasma frequency is Drude's, unscreened. All electrons are taken to have one mean free path λ, which isn't calculated. Correlations that make electrons heavier are left out."], "structure": {"cell": {"a": 2.926, "c": 26.085}, "sites": [["Ag", "4f", "1/3", "2/3", 0.0848], ["Zn", "2b", 0, 0, 0.25], ["Al", "2a", 0, 0, 0], ["Al", "4f", "1/3", "2/3", 0.6693]], "relaxed_in": "r²SCAN", "starting_structure": "a calculated one from the Alexandria database"}, "values": {"plasma_frequency_eV": 6.35, "rms_fermi_velocity_1e5_m_per_s": 8.42, "resistivity_times_mean_free_path_1e-16_ohm_m2": 11.2, "lowest_plasma_frequency_eV": 5.41, "highest_plasma_frequency_eV": 6.77, "resistivity_times_mean_free_path_along_best_axis_1e-16_ohm_m2": 9.89, "resistivity_times_mean_free_path_along_worst_axis_1e-16_ohm_m2": 15.3}, "ground_state": {"method": "r²SCAN", "program": "dft", "energy_above_hull_meV_per_atom": 45, "magnetic_order": "none"}, "notes_on_the_results": {"notes": ["The plasma frequency is 6.77 eV in the ab plane and 5.41 along c, with a root mean square of 6.35. On their own k-mesh, these sums have 0.35 states per eV and atom at the Fermi level.", "The resistivity times λ is 9.89 × 10⁻¹⁶ Ω m² in the ab plane and 15.3 along c, with a harmonic mean of 11.2."]}, "run_times": {"this_property": ["r²SCAN single point with band energies (12 atoms, 338 k-points, bands at 60 k-points): 19 s on 4 vCPUs (AMD EPYC).", "r²SCAN single point with band energies, 29 runs (12 atoms, 338 k-points): from 9 s (bands at 104 k-points) to 25 s (bands at 828 k-points) on 16 vCPUs (AMD EPYC), summing to 9.2 min.", "BoltzTraP2, band interpolation and Boltzmann transport, 5 runs (12 atoms, 9 bands): from 16 s (104 irreducible k-points) to 29 s (1,408 irreducible k-points) on 4 vCPUs (AMD EPYC), summing to 1.8 min.", "BoltzTraP2, band interpolation and Boltzmann transport, 2 runs (12 atoms, 9 bands): 1.9 min (4,140 irreducible k-points) and 14 min (10,920 irreducible k-points) on 32 vCPUs (AMD EPYC).", "Together these used 11 vCPU-hours."]}}